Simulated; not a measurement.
{"formula": "AuAsSe4", "space_group": "P-1", "property": "spin–orbit splittings at the band edges", "method": {"name": "r²SCAN with spin–orbit coupling", "program": "dft", "known_error": "In our tests on 11 semiconductors with no atom heavier than tellurium, r²SCAN's split-off energies were typically 5% under the measured ones (in Carrier and Wei, arXiv:cond-mat/0403409), while its gaps are usually too narrow, and its spin splittings have had only one test against measurement (Sakano et al., arXiv:1205.3005)."}, "notes": ["The bands, and so the gap, were made self-consistent with spin–orbit coupling, with no atom moved.", "The crystal has an inversion, which with time reversal keeps every level twofold, so no band's spins are split.", "Coordinates of k are in the reciprocal axes of the conventional cell."], "caution": "The crystal's structure or ground state is in some doubt; see the notes after the results.", "structure": {"cell": {"a": 6.005, "b": 7.492, "c": 8.035, "alpha": 81.82, "beta": 97.93, "gamma": 81.14}, "sites": [["Au", "1a", 0, 0, 0], ["Au", "1h", 0.5, 0.5, 0.5], ["As", "2i", 0.1887, 0.7168, 0.7387], ["Se", "2i", 0.1407, 0.2502, 0.136], ["Se", "2i", 0.1503, 0.7395, 0.4442], ["Se", "2i", 0.3333, 0.9597, 0.847], ["Se", "2i", 0.4388, 0.4352, 0.8005]], "relaxed_in": "r²SCAN+rVV10", "starting_structure": "a calculated one from the Alexandria database"}, "values": {"r²SCAN_gap_without_the_coupling_eV": 1.02, "r²SCAN_gap_with_the_coupling_eV": 1.03, "valence_top_at": "near k = (−0.27, 0.27, 0.21)", "conduction_bottom_at": "zone-boundary point k = (0.5, 0, 0)", "valence_spin_splitting_meV": 0, "valence_spin_splitting_coefficient_α_eV_Å": 0, "conduction_spin_splitting_meV": 0, "conduction_spin_splitting_coefficient_α_eV_Å": 0}, "ground_state": {"method": "r²SCAN+rVV10", "program": "dft", "energy_above_hull_meV_per_atom": 112, "magnetic_order": "none"}, "notes_on_the_results": {"notes": ["Without the coupling, neither edge is a threefold level that lies clear of the other bands, so no split-off energy is given.", "The remaining notes are on the crystal's structure and ground state.", "The crystal's relaxation moved far from the starting structure.", "At its size, the gap in r²SCAN+rVV10 is typically 20 to 40% too narrow, by our tests, and can be under half the real one."]}, "run_times": {"this_property": ["r²SCAN single point (12 atoms, 36 k-points): 16 s on 4 vCPUs (AMD EPYC).", "r²SCAN single point (12 atoms, 120 k-points): 13 s on 16 vCPUs (AMD EPYC).", "r²SCAN single point with band energies, 3 runs (12 atoms, 36 k-points): from 11 s (bands at 45 k-points) to 16 s (bands at 91 k-points) on 16 vCPUs (AMD EPYC), summing to 39 s.", "r²SCAN+SOC single point with band energies (12 atoms, 36 k-points, with a search for the band edges over many further k-points): 29 s on 16 vCPUs (AMD EPYC).", "Together these used 23 vCPU-minutes."]}}